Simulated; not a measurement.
{"formula": "C12H17N3O2", "space_group": "P-1", "property": "Bader charges", "method": {"name": "r²SCAN+rVV10, with Bader's analysis of the density", "program": "our DFT code", "known_error": "In our tests on over 100 crystals, our DFT code's and VASP's mean charges of an element differed by 0.01 e in the median, and by about 0.3 e at most, in perchlorates, where our DFT code's match a calculation with all the electrons."}, "notes": ["Sites are numbered by element in the order of the structure's list, and are given only where an element's atoms differ by 0.05 e or more.", "A Bader charge is not an oxidation state: in a salt it's usually smaller, and in an alloy it also counts how the atoms share the space.", "Our own script averages the atoms' charges, and gives any maximum of the density on a bond between two like atoms of a non-metal or metalloid to those atoms.", "The remaining notes are on the crystal's structure and ground state.", "In a crystal of molecules, the gap in r²SCAN+rVV10 was typically 35 to 45% narrower than by G₀W₀ in our tests."], "structure": {"cell": {"a": 7.968, "b": 9.766, "c": 9.917, "alpha": 115.08, "beta": 102.29, "gamma": 109.38}, "sites": [["C", "2i", 0.0848, 0.3952, 0.0775], ["C", "2i", 0.155, 0.214, 0.1787], ["C", "2i", 0.1742, 0.2846, 0.0839], ["C", "2i", 0.2321, 0.032, 0.2743], ["C", "2i", 0.209, 0.8272, 0.4708], ["C", "2i", 0.2083, 0.7422, 0.564], ["C", "2i", 0.2441, 0.1123, 0.1754], ["C", "2i", 0.2645, 0.6211, 0.5367], ["C", "2i", 0.2714, 0.5475, 0.6344], ["C", "2i", 0.3427, 0.4364, 0.6165], ["C", "2i", 0.3629, 0.3686, 0.7214], ["C", "2i", 0.3638, 0.1612, 0.0006], ["H", "2i", 0.0261, 0.3664, 0.9533], ["H", "2i", 0.03, 0.6199, 0.8782], ["H", "2i", 0.0708, 0.2349, 0.2505], ["H", "2i", 0.0593, 0.7898, 0.3973], ["H", "2i", 0.1022, 1.0127, 0.2996], ["H", "2i", 0.1986, 0.5299, 0.1534], ["H", "2i", 0.1621, 0.7836, 0.6633], ["H", "2i", 0.2316, 0.9093, 0.2115], ["H", "2i", 0.2216, 0.5882, 0.7313], ["H", "2i", 0.2836, 0.9673, 0.553], ["H", "2i", 0.295, 0.3469, 0.8922], ["H", "2i", 0.2809, 0.7928, 0.3891], ["H", "2i", 0.3131, 0.5797, 0.4389], ["H", "2i", 0.3598, 0.1151, 0.3919], ["H", "2i", 0.3959, 0.3958, 0.5224], ["H", "2i", 0.4802, 0.1921, 0.8461], ["H", "2i", 0.4671, 0.9383, 0.0871], ["O", "2i", 0.2838, 0.4059, 0.8272], ["O", "2i", 0.4488, 0.282, 0.7096], ["N", "2i", 0.2782, 0.2585, -0.005], ["N", "2i", 0.3466, 0.0845, 0.0862], ["N", "2i", 0.472, 0.1395, 0.9153]], "relaxed_in": "r²SCAN+rVV10", "starting_structure": "a measured one from the Crystallography Open Database"}, "values": {"mean_charges_e": {"C": 0.35, "H": 0.14, "O": -1.25, "N": -1.33}, "charges_of_unlike_sites_e": {"C1": -0.03, "C2": -0.02, "C3": 0.55, "C4": -0.03, "C5": -0.03, "C6": -0.04, "C7": 0.59, "C8": -0.02, "C9": -0.04, "C10": -0.04, "C11": 1.63, "C12": 1.67, "H1": 0.05, "H2": 0.03, "H3": 0.05, "H4": 0.05, "H5": 0.03, "H6": 0.07, "H7": 0.03, "H8": 0.03, "H9": 0.07, "H10": 0.06, "H11": 0.63, "H12": 0.03, "H13": 0.04, "H14": 0.07, "H15": 0.05, "H16": 0.5, "H17": 0.5}, "mean_basin_volumes_Å3": {"C": 9.3, "H": 5.9, "O": 17.4, "N": 15.7}}, "ground_state": {"method": "r²SCAN+rVV10", "program": "our DFT code", "energy_above_hull_meV_per_atom": 141, "magnetic_order": "none"}, "notes_on_the_results": {"notes": ["The basins leave out 2% of the cell, where the density is under 0.001 electrons per bohr³.", "The remaining notes are on the crystal's structure and ground state.", "Its volume ends 8% smaller than in the measured structure from which it began. The calculation leaves out thermal and zero-point expansion."]}, "run_times": {"this_property": ["Our DFT code, r²SCAN+rVV10 single point with Bader charges (68 atoms, 80 k-points): 46 s on 16 vCPUs (AMD EPYC)."]}}